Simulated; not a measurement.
{"formula": "LaScPd", "space_group": "P4/nmm", "property": "Bader charges", "method": {"name": "r²SCAN, with Bader's analysis of the density", "program": "our DFT code", "known_error": "In our tests on over 100 crystals, our DFT code's and VASP's mean charges of an element differed by 0.01 e in the median, and by about 0.3 e at most, in perchlorates, where our DFT code's match a calculation with all the electrons."}, "notes": ["A Bader charge is not an oxidation state: in a salt it's usually smaller, and in an alloy it also counts how the atoms share the space.", "Our own script averages the atoms' charges, and gives any maximum of the density on a bond between two like atoms of a non-metal or metalloid to those atoms.", "Electrons between the atoms, as in an electride, count as an atom's unless the density has a maximum there."], "values": {"mean_charges_e": {"La": 0.99, "Sc": 1.42, "Pd": -2.41}, "mean_basin_volumes_Å3": {"La": 27.9, "Sc": 12.7, "Pd": 35.0}}, "structure": {"origin_choice": 2, "cell": {"a": 4.717, "c": 6.801}, "sites": [["La", "2c", 0.25, 0.25, 0.383], ["Sc", "2a", 0.75, 0.25, 0], ["Pd", "2c", 0.25, 0.25, 0.7969]], "relaxed_in": "r²SCAN", "starting_structure": "a calculated one from the Alexandria database"}, "ground_state": {"method": "r²SCAN", "program": "our DFT code", "energy_above_hull_meV_per_atom": 6, "magnetic_order": "none"}, "run_times": {"this_property": ["Our DFT code, r²SCAN single point with Bader charges (6 atoms, 576 k-points): 18 s on 4 vCPUs (AMD EPYC)."]}}